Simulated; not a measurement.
{"formula": "La6CBi2", "space_group": "Fm-3m", "property": "optical response and colour of a metal", "method": {"name": "r²SCAN+rVV10", "program": "dft", "known_error": "In our tests on 21 metals, its reflectance near 633 nm missed the measured one by 4 percentage points in the median, but by 19 to 28 in copper, TiN and AuAl₂, and in an earlier test by 38 in VN."}, "notes": ["The spectrum is that of independent particles, without local fields or spin–orbit coupling. The free electrons' damping isn't calculated, but taken as 0.1 eV. The transitions between bands are smeared by 0.1 eV, and their lifetimes, which would smooth peaks and dips, are left out.", "A reflectance is a flat surface's at normal incidence, and the colour is that of its mirror reflection in daylight. They and ε are means over polarisations. The film is free-standing and has that mean ε, and the sunlight is AM1.5G. The sphere is far smaller than the wavelength, and a value for a range is a mean over photon energy. The dip is the lowest clear local minimum from 390 to 750 nm, and its place is only rough.", "These are the figures of the magnetic order that is given, and can change much with that order. The plasma energy and colour can be far off if the moments are false. r²SCAN+rVV10 misplaces the f levels of La, so the transitions from or to them are unreliable.", "The lowest plasmon is taken as the first energy at which ε₁ rises through zero with an ε₂ under 2, or under 5 if that zero is sharp. The strongest peak of energy loss can lie far higher. Over 8 eV ε₁ often grazes zero, so the plasmon can be many eV wide, and another zero could have counted. Its energy hasn't been tested against measurement."], "caution": "The crystal's structure or ground state is in some doubt; see the notes after the results.", "values": {"unscreened_plasma_energy_of_free_electrons_eV": 3.38, "lowest_plasmon_eV": 10.75, "interband_onset_eV": null, "reflectance_percent": {"450 nm": 45, "550 nm": 28, "633 nm": 40, "650 nm": 40}, "permittivity_at_633_nm": {"ε1": 1.3, "ε2": 10}, "dip_in_reflectance": {"wavelength_nm": 540, "reflectance_percent": 28}, "interband_ε2": {"0.5 eV": 77, "0.75 eV": 38, "1 eV": 21, "1.25 eV": 15, "1.5 eV": 12, "2 eV": 10, "3 eV": 17, "5 eV": 8.9}, "colour_CIELAB": {"L*": 65, "a*": 14, "b*": -13, "C*": 19}, "sunlight_absorbed_by_an_opaque_piece_percent": 47, "daylight_through_a_10_nm_film_percent": 47, "absorption_of_a_small_sphere_in_water_um2_per_um3": {"400 to 700 nm": 14, "700 to 1350 nm": 9.9}, "mean_interband_ε2_from_800_to_2500_nm": 28}, "structure": {"cell": {"a": 10.227}, "sites": [["La", "24e", 0.247, 0, 0], ["C", "4a", 0, 0, 0], ["Bi", "8c", 0.25, 0.25, 0.25]], "relaxed_in": "r²SCAN+rVV10", "starting_structure": "a calculated one from the Alexandria database"}, "ground_state": {"method": "r²SCAN+rVV10", "program": "dft", "energy_above_hull_meV_per_atom": 74, "magnetic_order": "ferromagnetic", "kind_of_order_is_decided_in_this_method": false}, "notes_on_the_results": {"notes": ["The mean ε₁ first rises through zero at 1.77 eV, but with an ε₂ of 10 that is too damped to count as a plasmon. The lowest zero that is sharp, or has little loss, is the plasmon at 10.75 eV.", "Up to 8 eV, the mean ε₂ of the transitions between bands has a local peak of 17 at 2.9 eV. It is already over 1 at 0.3 eV, the lowest energy that is looked at, so no onset is given. A clear window, in which it stays under 1 just above the plasmon, is looked for only where the plasmon lies under 5 eV.", "Between 0.5 and 5 eV, a small sphere of it in water absorbs with its most prominent peak at 2.12 eV, where its cross-section for each volume is 20 μm² per μm³ and ε is 1.5 + 8.2i. By 5 eV that cross-section has risen further, to 60. The sphere's plasmon needs ε₁ near −3.5 and a small ε₂.", "The remaining notes are on the crystal's structure and ground state.", "The magnetic order is undecided, since a rougher run with opposed spins, which are slight within the atomic spheres, ended near or below parallel spins and wasn't followed up. DFT often gives a metal weak moments that the real one lacks, so this one's may not be real."]}, "run_times": {"this_property": ["r²SCAN+rVV10 single point with independent-particle optics (9 atoms, 7×7×7 k-mesh, 198 bands, k·p interpolation between the k-points, spin-polarised): 2.2 min on 4 vCPUs (AMD EPYC)."]}}